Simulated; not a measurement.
{"formula": "Ni3Sn4", "space_group": "C2/m", "property": "dilute substitutional solute", "of": {"solute": "Cu"}, "method": {"name": "r²SCAN supercell, relaxed in a fixed cell and corrected for its strain", "program": "dft", "known_error": "In pure non-magnetic metals, plain r²SCAN missed 22 measured heats of solution by 0.13 eV on average and up to 0.5, 32 changes of volume by 0.6 Å³ and up to 3.8, with transition metals' the worst, and 18 bindings with a vacancy by 0.07 eV and up to 0.2, and all three heats at saturation were 0.3 to 0.7 eV too high; no compound was checked."}, "notes": ["One atom of Cu took the place of one of Ni or Sn in a supercell of 56 atoms that repeats every 9.6 Å, and the atoms were relaxed in the fixed cell. Each of four unlike sites was calculated.", "No site between the atoms was calculated. Each relaxation kept its starting symmetry, so a lower form with less would have been missed. Zero-point motion and the entropy of vibrations are left out.", "An element's sites are numbered in the order in which the structure lists them.", "The values leave out spin–orbit coupling.", "The remaining notes are on the crystal's structure and ground state.", "r²SCAN puts grey tin, the reference for Sn, about 0.1 eV per atom too far below white tin, the metal (against the real difference in Mehl et al., arXiv:2010.07168). So a metal's formation energy can be about 0.1 eV too high for each Sn atom, as our fit to measured intermetallics also finds, with a wide scatter. That changes its energy above the hull only where elemental Sn is a competing phase."], "structure": {"cell": {"a": 12.181, "b": 4.06, "c": 5.2, "beta": 105.09}, "sites": [["Ni", "2a", 0, 0, 0], ["Ni", "4i", 0.2154, 0, 0.3362], ["Sn", "4i", 0.1722, 0, 0.8126], ["Sn", "4i", 0.4274, 0, 0.6864]], "relaxed_in": "r²SCAN", "starting_structure": "a measured one from the Crystallography Open Database"}, "values": {"replaces": "Ni", "site": ["Ni", "4i", 0.2154, 0, 0.3362], "heat_of_solution_from_its_element_eV": 0.06, "chemical_potential_of_the_replaced_atom_for_that_heat_from_its_element_eV": -0.42, "heat_of_solution_at_saturation_eV": 0.14, "change_of_volume_Å3_per_solute_atom": 3.2}, "ground_state": {"method": "r²SCAN", "program": "dft", "energy_above_hull_meV_per_atom": 7, "magnetic_order": "none"}, "notes_on_the_results": {"notes": ["Its heat of solution on Ni2 is 0.06 eV, counted from fcc Cu (space group Fm-3m). That is for the growth of the host that favours the solute most, with a chemical potential, counted from the element at 0 K, of −0.42 eV for Ni, in equilibrium with elemental Sn. It would be 0.16 eV on Ni1, 1.02 eV on Sn1 and 1.23 eV on Sn2, in the growth that favours each. At saturation the heat on Ni2 is 0.14 eV, with chemical potentials, counted from the elements at 0 K, of −0.08 eV for Cu and −0.42 eV for Ni, in equilibrium with elemental Sn and solid Ni₄Cu₃Sn₆ from our own calculations. That heat depends on how stable solid Ni₄Cu₃Sn₆ really is, for which only a predicted structure was used. The higher that is, the less dissolves.", "Relaxing moves the nearest atoms: 7 Sn by 0.05 Å outwards on average; 3 Ni by 0.04 Å inwards on average. By the cell's stress and the host's bulk modulus, each atom of Cu would swell the crystal by 3.2 Å³, or 18% of a mean atom's volume. The Cu has next to no moment."]}, "run_times": {"this_property": ["Choice of a supercell: 3 s on 16 vCPUs (AMD EPYC).", "r²SCAN single point, 11 runs: from 24 s (7 atoms, 1,440 k-points) to 5.0 min (56 atoms, 180 k-points) on 16 vCPUs, summing to 25 min.", "r²SCAN relaxation in a fixed cell, 8 runs (56 atoms, 18 k-points): from 37 s to 95 s (both of those: 5 steps) on 16 vCPUs (AMD EPYC), summing to 8.2 min.", "Together these used 8.8 vCPU-hours.", "Its runs, timed or not, include those on the perfect crystal, but not any shared ones behind its elements' energies and its competing phases."]}}